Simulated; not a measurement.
{"formula": "AgAuTe4", "space_group": "P2/c", "property": "the elastic constants, and the bulk, shear and Young's moduli", "method": {"name": "small strains, starting from the crystal as relaxed in vdW-DF3-opt2", "program": "VASP 6.6.1", "run_in": "vdW-DF3-opt2", "as_run": ["VASP strained the relaxed crystal, in vdW-DF3-opt2."], "in_general": "The cell is strained slightly along each independent direction, its atoms are relaxed, and the elastic constants are read from the stresses, in the ground state's own method and magnetic order. The moduli are Hill's means for a dense polycrystal at 0 K. They say how a perfect crystal gives at first, and nothing of when it yields or breaks. Our DFT code, VASP or ABINIT gives the forces and stresses, and our own scripts fit the constants to them. Outside our DFT code they also relax the atoms, and they correct VASP's stress for its cutoff."}, "notes": ["VASP strained the relaxed crystal, in vdW-DF3-opt2."], "values": {"bulk_modulus_in_GPa": 38, "shear_modulus_in_GPa": 22, "Young's_modulus_in_GPa": 56}, "structure": {"cell": {"a": 8.928, "b": 4.429, "c": 10.22, "beta": 124.37}, "sites": [["Ag", "2e", 0, 0.0112, 0.25], ["Au", "2b", 0.5, 0.5, 0], ["Te", "4g", 0.1974, 0.4773, 0.2016], ["Te", "4g", 0.3109, 0.079, 0.049]], "relaxed_in": "vdW-DF3-opt2", "starting_structure": "a measured one from the Crystallography Open Database"}, "notes_on_the_results": {"notes": ["Elastic constants in GPa (atoms relaxed under strains of about 2%, x along a and y in the plane of a and b): C₁₁ = 64.0, C₁₂ = 31.1, C₁₃ = 23.0, C₂₂ = 50.5, C₂₃ = 18.0, C₃₃ = 94.7, C₄₄ = 17.6, C₅₅ = 26.6, C₆₆ = 34.4, C₁₅ = −5.9, C₂₅ = −8.1, C₃₅ = 12.4, C₄₆ = −8.7.", "A polycrystal, by Hill's mean: bulk modulus 38.3 GPa, shear modulus 22.1 GPa, Young's modulus 55.6 GPa, Poisson's ratio 0.26."]}, "run_times": {"this_calculation": ["The learned potential PET-OMat, finite-difference Hessian to precondition DFT's relaxation, 8 runs (12 atoms): 9 to 11 s each on 4 vCPUs (AMD EPYC), summing to 78 s.", "VASP, vdW-DF3-opt2 relaxation in a fixed cell for the elastic constants, 8 runs (12 atoms, 637 k-points): from 17 min (3 steps) to 74 min (4 steps) on 16 vCPUs, summing to 6.3 h.", "Together these used 101 vCPU-hours."]}}